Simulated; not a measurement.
{"formula": "BaHgSe2", "space_group": "Pmc2_1", "property": "point defect", "of": {"defect": "Hg on Se's site", "site": ["Se", "2a", 0, 0.2263, 0.621]}, "method": {"name": "DD-RSH-CAM supercell at one k-point, with the atoms held where r²SCAN+rVV10 left them after a search in PBEsol, and corrected for its size", "program": "VASP 6.6.1, with our DFT code for the band gap and the permittivities, and pydefect 0.10.1 for the correction"}, "notes": ["Charges from +2 to −4 were calculated, in a supercell of 64 atoms whose images lie 11.6 Å apart. There, at one mean-value k-point, away from Γ, VASP relaxed 23 defect structures with PBEsol, and then, with r²SCAN+rVV10, the best at each charge that the defect held. A relaxation stops, often at its first step in the second functional, once it is predicted to gain under 4 meV more in the first or 8 meV in the second, and that gain is counted. One that runs out of steps may have up to 50 meV left. The size correction (after Kumagai and Oba) uses a static permittivity of 13.6 to 16.4 by axis. Of three sites it is on the one that is lowest at a charge of −4, by 0.49 and 0.71 eV in PBEsol. Its other charges were started only there, and on another site its levels may differ. Of the four sites that Se has, only three were calculated.", "VASP then ran DD-RSH-CAM on six of the defect's structures and on the perfect cell, with the atoms held. Those are the states that were stable in r²SCAN or might become so, and the hybrid hasn't tested any other charge. The valence-band top is the perfect cell's highest level, moved by r²SCAN's step from its k-point to the true top, and the gap of 1.9 eV is DD-RSH-CAM's by our DFT code. These values leave out spin–orbit coupling, which narrows the ground state's gap by 0.08 eV. DD-RSH-CAM's share of exact exchange falls from 100% at short range to 14% at long range, which is the inverse of the crystal's electronic permittivity, and is half way between at 0.4 Å.", "Only the nearest neighbours are listed, so longer bonds may be left out.", "The remaining notes are on the crystal's structure and ground state.", "Without spin–orbit coupling, a narrow gap in r²SCAN+rVV10 of a compound of Sb, Te, Hg or Tl can be too wide as well as too narrow."], "caution": "Some of these results are doubtful; see the notes after them.", "structure": {"cell": {"a": 4.374, "b": 14.906, "c": 7.608}, "sites": [["Ba", "2a", 0, 0.1012, 0], ["Ba", "2a", 0, 0.3916, 0.3201], ["Hg", "2b", 0.5, 0.1433, 0.5066], ["Hg", "2b", 0.5, 0.3515, 0.8395], ["Se", "2a", 0, 0.2263, 0.621], ["Se", "2b", 0.5, 0.0164, 0.2755], ["Se", "2b", 0.5, 0.2603, 0.1116], ["Se", "2b", 0.5, 0.4701, 0.6113]], "relaxed_in": "r²SCAN+rVV10", "starting_structure": "a measured one from the Crystallography Open Database"}, "values": {"host_band_gap_eV": 1.9, "stable_charges": [2, 0, -2], "further_charges_may_be_stable": true, "transition_levels": [{"charges": "+2/0", "above_valence_band_eV": 1.39, "below_conduction_band_eV": 0.51}, {"charges": "0/-2", "above_valence_band_eV": 1.76, "below_conduction_band_eV": 0.15}]}, "ground_state": {"method": "r²SCAN+rVV10", "program": "our DFT code", "energy_above_hull_meV_per_atom": 0, "magnetic_order": "none"}, "notes_on_the_results": {"notes": ["As the Fermi level rises through the gap, the defect's charge goes from +2 to 0, then −2. (+2/0) lies 1.39 eV above the valence-band top and 0.51 eV below the conduction-band bottom. It takes more than one electron at once (negative U), and there the charge +1 lies 0.11 eV higher. (0/−2) lies 1.76 eV above the valence-band top and 0.15 eV below the conduction-band bottom. It takes more than one electron at once, but there the charge −1 lies 0.08 eV higher, so near that a negative U isn't shown.", "Counting from the valence-band top, the study from r²SCAN+rVV10's energies, in HSE06's gap of 1.6 eV, has (+2/0) at 1.10 eV; (0/−2) at 1.43 eV. That puts (+2/0) 0.47 eV and (0/−2) 0.13 eV below HSE06's conduction-band bottom.", "At a charge of −2, it has 4 Hg at 2.79 to 2.90 Å and 2 Ba at 3.45 to 3.60 Å, where Se had 4 Hg at 2.66 to 3.32 Å and 2 Ba at 3.36 to 3.43 Å, and lies 0.6 Å off the site. At a charge of 0, it has 4 Hg at 2.79 to 3.67 Å and 2 Ba at 3.64 to 3.70 Å, where Se had 4 Hg at 2.66 to 3.32 Å and 2 Ba at 3.36 to 3.43 Å, and lies 0.4 Å off the site. At a charge of +2, it has 3 Hg at 3.17 to 3.86 Å and 2 Ba at 3.73 to 3.76 Å, where Se had 4 Hg at 2.66 to 3.32 Å and 2 Ba at 3.36 to 3.43 Å (of which 1 Hg is now 3.89 Å away), and lies 0.7 Å off the site, and 2 Hg atoms have moved 0.9 Å away from the defect's site.", "That near the conduction-band bottom, and at so high a charge, (0/−2) may not lie in the gap at all, given the error of the correction for the cell's size."], "on_the_method": {"known_error": "This sort of defect wasn't checked systematically, but donors' levels deeper than 0.1 eV were 0.4 eV from measured ones on average, and anion vacancies' 0.2 eV."}}, "run_times": {"this_property": ["Our DFT code, r²SCAN DFPT permittivity and Born charges with their ground state (16 atoms, 60 k-points, 180-point k-mesh for the density and further k-points of its own for the field's response): 4.8 min on 16 vCPUs (Intel Xeon).", "Our DFT code, RPA@r²SCAN dielectric matrix at one q-point with its ground state (16 atoms, 2 k-points, 2,070 empty bands, 150 eV screening cutoff): 79 s on 16 vCPUs (AMD EPYC).", "Our DFT code, DD-RSH-CAM single point (16 atoms, 30 k-points): 2.0 min on 32 vCPUs (AMD EPYC).", "Our DFT code, DD-RSH-CAM's screened stand-in single point with band energies (16 atoms, 30 k-points, bands at 2 k-points): 3.0 min on 32 vCPUs (AMD EPYC).", "Our DFT code, r²SCAN single point, 2 runs (16 atoms): 19 s (24 k-points) and 53 s (80 k-points) on 4 vCPUs (AMD EPYC).", "Our DFT code, r²SCAN single point with band energies (16 atoms, 24 k-points, bands at 44 k-points): 22 s on 16 vCPUs (Intel Xeon).", "Our DFT code, r²SCAN single point with band energies, 2 runs (16 atoms, 24 k-points): 22 s (bands at 7 k-points) and 26 s (bands at 8 k-points) on 4 vCPUs (AMD EPYC).", "Our DFT code, HSE06 single point with band energies (16 atoms, 30 k-points, bands at 2 k-points): 3.6 min on 32 vCPUs (Intel Xeon).", "Our DFT code, r²SCAN single point with band energies (16 atoms, 40 k-points, bands at 4 k-points): 28 s on 4 vCPUs (AMD EPYC).", "Our DFT code, r²SCAN DFPT Γ-point phonons, permittivity and Born charges with their ground state (16 atoms, 60 k-points, 180-point k-mesh for the density and further k-points of its own for the field's response): 4.5 min on 16 vCPUs (AMD EPYC).", "pydefect, finite-size charge corrections, 30 runs: 2 to 3 s each on 4 vCPUs, summing to 72 s.", "Its runs, timed or not, include those on the perfect crystal, and the semilocal search for the defect's structures."]}}